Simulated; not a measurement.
{"material": "amorphous La₄₁Si₄₀Zr₁₉ oxide", "family": "optical oxide films and glasses", "design": {"base": "La", "second": "Zr", "second_percent": 19, "third": "Si", "third_percent": 40, "fourth": null, "fourth_percent": 0}, "nominal_atomic_percent": {"La": 14.67, "O": 64.22, "Si": 14.31, "Zr": 6.8}, "method": "One cell of this glass, which learned potentials quenched from the melt and DFT then relaxed. One cell's values scatter about the glass's. Springs kept the hot anions from pairing. So fast a quench leaves more disorder than a real glass has, and the composition may really crystallise or unmix. VASP then calculated the cells in r²SCAN+rVV10 at one k-point, without spin. A cell counts as relaxed if no force is over 0.15 eV/Å. A learned potential proposes how the ions follow a strain or a field, and directions in which it slides are pinned. That can leave one cell's modulus a fifth too high. The moduli are Voigt's averages, an upper bound. Neighbours are counted within 1.32 times the cation's usual distance to its three nearest anions, and their means are over the cations. The mean bond length averages each kind of bond's median. The formation energy is from the elements' crystals and molecules, whose runs had their own cutoff and k-meshes, with no correction. The electrons' responses are plain r²SCAN's. The spectrum is of independent electrons on a finer mesh, with the empty bands raised by HSE06's shift. Tauc's line is fitted where α is 30,000 to 200,000 per cm, and no gap is given where it ends well below the cells' lowest transitions. The index is at 633 nm, from ε∞ in a finite field, with that spectrum's dispersion.", "check_against_measurements": {"summary": "Against measurements on dense films and bulk glasses of oxides and oxynitrides, this method's mean error, and its root-mean-square error in a change, were: density 1% low and 5% (45 cases); Young's modulus 18% low and 21% (29 cases); index 1% high and 3% (34 cases); dielectric constant κ 3% low and 37% (76 cases); Tauc gap 13% low and 23% (31 cases, and 1 with no value). Over amorphous materials of all sorts, they were 1% high and 2% for 50 bond lengths, and 1% high and 13% for 53 coordination numbers. No formation energy or thermal conductivity was compared.", "properties": {"density": {"bar": "met", "least_change_taken_as_resolved": "12%"}, "Young's modulus": {"bar": "missed, with an error in a change of 21% (23% among films), against a bar of 11% and 64% for predicting no change", "least_change_taken_as_resolved": "26%"}, "refractive index": {"bar": "missed, with an error in a change of 4.1% among films, against a bar of 3.5% and 19% for predicting no change", "least_change_taken_as_resolved": "7%"}, "dielectric constant κ": {"bar": "missed, with an error in a change of 37% (45% among films), against a bar of 15% and 90% for predicting no change", "least_change_taken_as_resolved": "57%"}, "Tauc gap": {"bar": "missed, with an error in a change of 23%, against a bar of 9% and 39% for predicting no change", "least_change_taken_as_resolved": "26%"}, "mean bond length": {"bar": "missed, with an error in a change of 2.7% among films, against a bar of 2% and 22% for predicting no change", "least_change_taken_as_resolved": "4%"}, "mean coordination number": {"bar": "missed, with an error in a change of 13% (15% among films), against a bar of 10% and 69% for predicting no change", "least_change_taken_as_resolved": "17%"}}}, "known_limit": "In the comparison with measurements, five of nine films with much La or Zr had a calculated κ of 1.6 to 1.8 times the measured one, though two of LaLuO₃ had a third too little. So a rise in κ that comes from adding either may not be real.", "atoms_in_the_cell": {"La": 16, "O": 66, "Si": 14, "Zr": 7}, "density_g_per_cm3": 4.816, "youngs_modulus_gpa": 82.948, "mean_coordination": 5.73, "mean_bond_length_angstrom": 2.207, "formation_energy_ev_per_atom": -3.491, "bulk_modulus_gpa": 88.556, "shear_modulus_gpa": 30.861, "failures": [], "structure_from_the_learned_potential": {"cubic_cell_side_angstrom": 11.448, "positions_angstrom": {"La": [[10.983, 5.484, 6.024], [6.399, 11.066, 11.294], [6.636, 6.367, 1.352], [8.685, 4.966, 8.974], [0.728, 6.067, 10.282], [5.075, 4.626, 9.009], [4.593, 1.234, 2.972], [8.357, 3.349, 3.519], [2.28, 4.291, 3.006], [3.991, 10.782, 8.189], [7.232, 10.946, 4.857], [0.614, 0.74, 2.642], [2.914, 2.841, 11.116], [9.473, 8.547, 10.882], [0.701, 9.75, 6.173], [4.325, 8.487, 3.705]], "O": [[1.7, 8.377, 3.056], [5.182, 3.17, 11.06], [2.871, 1.734, 6.296], [0.912, 4.207, 0.419], [8.663, 10.177, 2.832], [4.904, 8.612, 8.081], [3.54, 6.438, 7.428], [1.915, 0.091, 4.584], [8.73, 7.06, 1.122], [9.999, 6.668, 9.863], [2.13, 0.293, 10.625], [10.41, 3.901, 7.752], [1.748, 4.671, 6.321], [8.262, 1.064, 6.366], [0.555, 9.527, 10.678], [2.422, 7.508, 11.37], [8.725, 5.782, 3.831], [4.909, 6.685, 10.598], [11.076, 9.972, 1.847], [6.886, 3.336, 8.243], [4.265, 3.53, 3.843], [10.141, 8.094, 3.538], [4.171, 10.071, 10.528], [2.542, 2.162, 1.878], [0.473, 5.916, 3.493], [0.308, 1.148, 6.438], [5.314, 0.959, 6.796], [8.882, 11.329, 0.425], [7.158, 4.777, 10.809], [8.078, 8.558, 8.606], [0.879, 6.42, 8.009], [4.37, 0.661, 0.595], [1.602, 10.522, 8.389], [10.007, 3.603, 10.716], [7.591, 2.068, 11.13], [11.07, 0.358, 9.803], [4.794, 3.559, 6.433], [3.253, 8.985, 6.231], [6.632, 6.239, 8.509], [3.995, 2.204, 8.639], [5.184, 10.677, 4.048], [5.327, 7.407, 5.735], [8.841, 6.699, 6.711], [3.414, 5.156, 0.746], [6.317, 11.351, 9.07], [7.796, 8.824, 5.9], [9.84, 3.333, 5.272], [6.47, 4.877, 4.864], [10.147, 4.295, 1.881], [2.963, 6.435, 4.063], [9.048, 1.677, 8.729], [2.544, 4.715, 9.04], [1.127, 2.523, 4.278], [11.057, 1.946, 0.747], [6.814, 3.796, 1.694], [2.567, 10.369, 1.375], [10.212, 9.048, 7.163], [6.592, 7.634, 3.404], [10.779, 10.588, 4.356], [7.018, 8.686, 11.105], [6.323, 2.274, 4.499], [0.844, 7.54, 5.45], [6.937, 0.476, 2.173], [11.328, 7.269, 0.896], [4.493, 7.476, 1.571], [9.426, 1.253, 2.774]], "Si": [[3.764, 6.689, 0.35], [0.912, 10.861, 9.809], [4.191, 7.801, 6.813], [2.165, 5.499, 7.62], [1.549, 1.451, 5.411], [1.492, 7.098, 4.062], [8.523, 0.178, 2.013], [5.468, 3.615, 4.915], [10.899, 3.57, 0.644], [3.307, 10.993, 0.088], [8.796, 8.322, 7.138], [6.717, 3.398, 0.118], [10.202, 9.642, 3.209], [4.212, 2.164, 7.052]], "Zr": [[7.268, 6.808, 5.032], [10.085, 6.401, 2.413], [10.056, 2.177, 6.836], [6.248, 7.91, 9.403], [1.209, 8.753, 1.104], [7.105, 1.429, 8.002], [9.622, 1.515, 10.644]]}}, "structure_relaxed_by_dft": {"cubic_cell_side_angstrom": 11.412, "positions_angstrom": {"La": [[10.966, 5.369, 5.973], [6.351, 11.037, 11.299], [6.64, 6.388, 1.313], [8.703, 4.963, 8.921], [0.761, 6.097, 10.262], [5.103, 4.645, 8.953], [4.407, 1.156, 3.039], [8.298, 3.33, 3.51], [2.287, 4.307, 2.937], [3.96, 10.754, 8.22], [7.169, 10.928, 4.834], [0.587, 0.772, 2.583], [2.884, 2.851, 11.01], [9.473, 8.571, 10.886], [0.745, 9.72, 6.134], [4.329, 8.415, 3.715]], "O": [[1.707, 8.371, 3.094], [5.145, 3.224, 11.006], [2.795, 1.777, 6.357], [0.872, 4.207, 0.352], [8.66, 10.152, 2.881], [4.878, 8.589, 8.073], [3.536, 6.397, 7.433], [2.091, 0.267, 4.424], [8.736, 7.075, 1.147], [9.977, 6.658, 9.878], [2.101, 0.31, 10.582], [10.415, 3.811, 7.727], [1.766, 4.617, 6.299], [8.215, 0.996, 6.352], [0.567, 9.484, 10.651], [2.447, 7.559, 11.292], [8.744, 5.731, 3.869], [4.925, 6.682, 10.539], [11.009, 9.907, 1.786], [6.887, 3.323, 8.206], [4.211, 3.485, 3.86], [10.122, 8.061, 3.566], [4.137, 10.047, 10.545], [2.466, 2.178, 1.832], [0.487, 5.89, 3.489], [0.308, 1.076, 6.312], [5.255, 0.919, 6.769], [8.826, 11.263, 0.436], [7.147, 4.779, 10.733], [8.112, 8.57, 8.58], [0.868, 6.348, 7.986], [4.336, 0.706, 0.615], [1.59, 10.488, 8.355], [9.906, 3.581, 10.664], [7.525, 2.053, 11.125], [10.988, 0.322, 9.753], [4.78, 3.53, 6.44], [3.232, 8.925, 6.198], [6.66, 6.263, 8.441], [4.009, 2.145, 8.657], [5.121, 10.594, 4.05], [5.329, 7.357, 5.746], [8.891, 6.696, 6.698], [3.344, 5.188, 0.708], [6.287, 11.284, 9.06], [7.783, 8.797, 5.883], [9.756, 3.259, 5.273], [6.448, 4.834, 4.848], [10.104, 4.276, 1.872], [2.966, 6.404, 4.07], [8.982, 1.638, 8.701], [2.559, 4.654, 9.022], [1.085, 2.621, 4.257], [11.0, 1.938, 0.709], [6.789, 3.852, 1.677], [2.528, 10.396, 1.416], [10.219, 9.094, 7.108], [6.594, 7.583, 3.41], [10.874, 10.565, 4.284], [7.015, 8.675, 11.092], [6.282, 2.223, 4.494], [0.828, 7.483, 5.469], [6.89, 0.44, 2.208], [11.35, 7.222, 0.935], [4.488, 7.471, 1.553], [9.388, 1.265, 2.751]], "Si": [[3.767, 6.703, 0.312], [0.888, 10.821, 9.774], [4.182, 7.761, 6.81], [2.166, 5.441, 7.606], [1.561, 1.521, 5.344], [1.494, 7.071, 4.082], [8.479, 0.165, 2.028], [5.44, 3.575, 4.91], [10.829, 3.566, 0.606], [3.271, 11.0, 0.114], [8.821, 8.326, 7.104], [6.681, 3.417, 0.109], [10.204, 9.602, 3.198], [4.178, 2.144, 7.059]], "Zr": [[7.273, 6.769, 5.043], [10.073, 6.369, 2.43], [10.024, 2.087, 6.814], [6.287, 7.927, 9.352], [1.232, 8.73, 1.127], [7.054, 1.405, 7.974], [9.545, 1.489, 10.61]]}}, "run_times": ["melt and quench on the learned potential PET-MAD-S 1.6 (with VASP's single points, to correct its pressure), 6 runs (98 to 103 atoms): 3,377 to 4,808 s each on 4 vCPUs (Intel Xeon).", "r²SCAN+rVV10 relaxation in VASP, 6 runs (98 to 103 atoms): 415 to 1,417 s each on 16 vCPUs (AMD EPYC, Intel Xeon).", "r²SCAN response to a field in VASP, 4 runs (98 to 103 atoms): 1,550 to 2,988 s each on 16 vCPUs (AMD EPYC, Intel Xeon).", "r²SCAN+rVV10 force constants in VASP, 4 runs (98 to 103 atoms): 633 to 1,031 s each on 16 vCPUs (AMD EPYC, Intel Xeon).", "r²SCAN+rVV10 elastic constants in VASP, 6 runs (98 to 103 atoms): 1,494 to 2,608 s each on 16 vCPUs (AMD EPYC).", "HSE06 levels in VASP, 4 runs (98 to 103 atoms): 224 to 365 s each on 16 vCPUs (AMD EPYC, Intel Xeon).", "r²SCAN optical spectrum in VASP, 4 runs (98 to 103 atoms): 740 to 1,190 s each on 16 vCPUs (AMD EPYC, Intel Xeon)."]}